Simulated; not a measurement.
{"formula": "InSiSe3", "space_group": "C2/m", "property": "point defect", "of": {"defect": "P on Se's site", "site": ["Se", "4i", 0.3118, 0, 0.3888]}, "method": {"name": "r²SCAN+rVV10 supercell at one k-point, searched from several starting structures in PBEsol, corrected for its size, and set against HSE06's band edges", "program": "VASP 6.6.1, with our DFT code for the band edges and the permittivity, and pydefect 0.10.1 for the correction", "known_error": "Twenty-four acceptors' levels were 0.26 eV from measured ones on average, and mostly too deep; formation energies were 0.5 eV off for Schottky and Frenkel pairs, nearly all in halides, and a like calculation of neutral oxygen vacancies was 0.8 eV off."}, "caution": "Some of these results are doubtful; see the notes after them.", "structure": {"cell": {"a": 13.063, "b": 3.724, "c": 10.424, "beta": 91.78}, "sites": [["In", "4i", 0.0912, 0, 0.4362], ["Si", "4i", 0.403, 0, 0.2054], ["Se", "4i", 0.1432, 0, 0.9197], ["Se", "4i", 0.3118, 0, 0.3888], ["Se", "4i", 0.4239, 0, 0.7574]], "relaxed_in": "r²SCAN+rVV10", "starting_structure": "a calculated one from the Alexandria database"}, "values": {"host_band_gap_eV": 1.25, "stable_charges": [1, -1], "further_charges_may_be_stable": true, "transition_levels": [{"charges": "+1/-1", "above_valence_band_eV": 0.1, "below_conduction_band_eV": 1.15}], "formation_energy_with_fermi_level_at_valence_band_top_eV": {"+1": 0.87, "-1": 1.08}, "formation_energy_with_fermi_level_in_mid_gap_eV": 0.45, "growth_for_these_energies": {"favours_the_defect": "most", "chemical_potentials_from_elements_at_0_K_eV": {"P": -0.29, "Se": -0.73}, "in_equilibrium_with": ["the phases into which the crystal would decompose, in its place", "solid InSe from the Materials Project", "solid SiSe₂ (structure by analogy)", "solid In₂Se₃ from the Materials Project", "solid SiP from the Materials Project"]}}, "ground_state": {"method": "r²SCAN+rVV10", "program": "our DFT code", "energy_above_hull_meV_per_atom": 112, "magnetic_order": "none"}, "notes_on_the_results": {"notes": ["Charges from +1 to −1 were calculated, in a supercell of 50 atoms whose images lie 10.4 Å apart. There, at one mean-value k-point, away from Γ, VASP relaxed eleven defect structures with PBEsol, and then, with r²SCAN+rVV10, the best at each charge that the defect held. A relaxation stops, often at its first step in the second functional, once it is predicted to gain under 4 meV more in the first or 8 meV in the second, and that gain is counted. One that runs out of steps may have up to 50 meV left. The size correction (after Kumagai and Oba) uses a static permittivity of 8.6 to 19.3 by axis. Of three sites it is on the one that is lowest at a charge of −1, by 0.28 and 0.40 eV in PBEsol. Its other charges were started only there, and on another site its levels may differ.", "Aligned by the mean electrostatic potential, HSE06's valence-band top lies 0.16 eV below r²SCAN+rVV10's, and its conduction-band bottom 0.20 eV above r²SCAN+rVV10's, whose gap is 0.90 eV with the supercell's settings. Unless it is said below, a deep level stays put while those edges move, so its depth changes by that edge's shift.", "The level (+1/−1) is where those two charges cross, but the charge 0 may be stable between them, since the search for a trapped hole found only one that has at most a quarter of its orbital on any one atom, and whose depth this method can't give. The charge of +1 may not be stable at all, since the state at a charge of 0 may lie lower.", "At a charge of −1, it has 1 Si at 2.21 Å and 3 In at 2.66 Å, where Se had 1 Si at 2.28 Å. At a charge of +1, it has 1 Si at 2.28 Å, 1 Se at 2.35 Å and 1 In at 2.69 Å, where Se had 1 Si at 2.28 Å, and lies 0.7 Å off the site, and one Se atom has moved 0.8 Å towards the defect's site.", "These energies put the crystal 59 meV per atom above its competing phases of other formulas, so it is taken as level with them, which narrows the chemical potentials' range or fixes them.", "These further numbers aren't settled. A state at a charge of 0 isn't counted, since a carrier might trap itself more deeply. If it is counted, then by r²SCAN+rVV10's own states, at +1, 0 and −1, (0/−1) lies 0.02 eV inside the valence band. A carrier in a wide orbital is counted from its band edge there, and moves with it from r²SCAN to HSE06. The energy of a hole in a wide orbital depends on the cell. At its one k-point, the perfect crystal's highest filled level lies 0.34 eV below the valence-band top. At a charge of 0 the search for a trapped hole found one that is bound by 0.27 eV, but only 18% of it lies on its leading atom. The distortion that traps the hole costs 0.35 eV, so that its light would peak at 0.64 eV.", "With the Fermi level less than 0.18 eV below the conduction-band bottom its energy is below zero, so it would form until it had pushed the Fermi level back. No growth is in equilibrium with so unstable a crystal. Its own atoms' chemical potentials are on average 0.06 eV higher than those that are used, and one element's may be many times that, which would shift the formation energies, but not the levels.", "The level (+1/−1) lies so near the valence-band top that the charge +1 may not be stable. Only the nearest neighbours are listed, so longer bonds may be left out.", "The remaining notes are on the crystal's structure and ground state.", "The crystal lies 112 meV per atom above another structure of this formula, one built by analogy with a form of InSiTe₃, in space group P-31m.", "At its size, the gap in r²SCAN+rVV10 is typically 20 to 40% too narrow, by our tests, and can be under half the real one."]}, "run_times": {"this_property": ["Our DFT code, r²SCAN single point, 2 runs (10 atoms): 14 s (40 k-points) and 23 s (160 k-points) on 4 vCPUs (AMD EPYC).", "Our DFT code, r²SCAN single point with band energies (10 atoms, 40 k-points, bands at 100 k-points): 13 s on 16 vCPUs (AMD EPYC).", "Our DFT code, r²SCAN single point with band energies, 2 runs (10 atoms, 40 k-points): 21 s (bands at 54 k-points) and 25 s (bands at 50 k-points) on 4 vCPUs (AMD EPYC).", "Our DFT code, HSE06 single point with band energies (10 atoms, 80 k-points, bands at 4 k-points): 3.2 min on 16 vCPUs (AMD EPYC).", "Our DFT code, r²SCAN single point with band energies (10 atoms, 96 k-points, bands at 4 k-points): 28 s on 4 vCPUs (Intel Xeon).", "Our DFT code, r²SCAN DFPT Γ-point phonons, permittivity and Born charges with their ground state (10 atoms, 96 k-points, further k-points of its own for the field's response): 44 s on 16 vCPUs (AMD EPYC).", "pydefect, finite-size charge corrections, 21 runs: 2 to 3 s each on 4 vCPUs (AMD EPYC), summing to 51 s.", "Its runs, timed or not, include those on the perfect crystal, and any on an element, but not those behind its hull of competing phases."]}}